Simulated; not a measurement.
{"formula": "FeNiB", "space_group": "Pnma", "property": "magnetocrystalline anisotropy and orbital moments", "method": {"name": "r²SCAN with spin–orbit coupling, in the projected form, by second variation, summed by tetrahedra, without the spins' canting", "program": "dft", "known_error": "On 20 ferromagnetic metals in our tests, given their measured structures and orders, it had the measured easy direction for 16 and the anisotropy constant within a factor of two for 10, but another order can reverse its sign. r²SCAN has no unique form for spins that can tilt. On 60 random magnets with small cells, in the DFT code but with smearing, older PAW data and coarser k-meshes, the spin–orbit part in its multicollinear form, which we trust less, differed from the projected form's by a median of 21%, and had the other sign for 6."}, "notes": ["The anisotropy field is 2K/M, the magnetic hardness is √(K/μ₀M²), and the bound on the energy product is for a coercivity as large as that field.", "The anisotropy is for 0 K, and includes the dipolar energy. We haven't tested the orbital moments against measurements.", "The remaining notes are on the crystal's structure and ground state.", "r²SCAN puts the magnetic metals Cr, Fe and Co too low in energy beside many of their compounds, so one that has been made can seem unstable, most of all where that element is among its competing phases.", "r²SCAN can give a metal moments that are too large, or that the real one lacks, and can choose the wrong order."], "values": {"anisotropy_constant_MJ_per_m3": 0.27, "anisotropy_energy_meV_per_magnetic_atom": 0.046, "easy_axis": "a", "hard_axis": "c", "direction_is_clear_of_the_k_point_error": true, "anisotropy_field_T": 0.56, "magnetic_hardness_parameter": 0.48, "bound_on_the_energy_product_kJ_per_m3": 290, "spin_magnetisation_T": 1.21, "orbital_moments_μB": {"spins along a": {"Fe": 0.046, "Ni": 0.015}, "spins along b": {"Fe": 0.044, "Ni": 0.017}}}, "structure": {"cell": {"a": 5.522, "b": 3.096, "c": 6.334}, "sites": [["Fe", "4c", 0.0255, 0.25, 0.1646], ["Ni", "4c", 0.146, 0.25, 0.5633], ["B", "4c", 0.2667, 0.25, 0.8687]], "relaxed_in": "r²SCAN", "starting_structure": "a calculated one from the Open Quantum Materials Database"}, "ground_state": {"method": "r²SCAN", "program": "dft", "energy_above_hull_meV_per_atom": 7, "magnetic_order": "ferromagnetic"}, "notes_on_the_results": {"notes": ["Spin–orbit coupling is added to the collinear state by second variation. In r²SCAN the spin moments within atomic spheres are Fe 2.65, Ni 0.35, B −0.10 μB. The magnetic atoms are taken to be those of Fe.", "The easiest direction is a. Spins along b cost 0.046 meV per magnetic atom more, and along c, the hardest, 0.142. The barrier between the first two is K = 0.271 MJ/m³, to within about 0.011 from the k-points and how they are summed.", "In meV per magnetic atom, the energy along b less that along a is made of +0.058 from spin–orbit coupling in second variation with smearing, −0.002 from removing the smearing and −0.011 from the dipolar fields between the atoms (without a sample's shape). Half the change in each element's spin–orbit energy is Fe +0.071, Ni −0.010, B +0.000. That splits what two elements cause together equally between them, and would add up to the first part if second order were exact.", "Orbital moments are means over a site's atoms, projected on orthogonalised (Löwdin) atomic orbitals, in second variation, and positive where parallel to the atom's spin.", "The dipolar part is summed over the spin density of the run without spin–orbit coupling. It leaves out each atom's field on itself, taking an atom to be all the points that lie nearest to it. With touching spheres as the atoms, it would be −0.010 meV per magnetic atom, in place of −0.011.", "In its projected form, r²SCAN sees the spin density only along the direction that is being tested, so a tilt of the spins away from that direction has no exchange field. Symmetry lets the spins cant when they lie along some of these directions. The projected form leaves out the energy of that canting, which can exceed the whole anisotropy, and reverse its sign.", "The finest k-mesh has 3,456 points. The directions' energies are summed on it by tetrahedra, which have no smearing but converge more slowly with the k-mesh. The density, the spin and orbital moments and the elements' shares have a Gaussian smearing of 0.1 eV. The PAW data and the cutoff, of 561 eV, are the defaults of the DFT code."]}, "run_times": {"this_property": ["r²SCAN single point (12 atoms, 432 k-points, spin-polarised): 34 s on 8 vCPUs (Intel Xeon).", "NumPy and SciPy, dipolar sum over the spin density: 9 s on 8 vCPUs (Intel Xeon).", "r²SCAN single point with force-theorem magnetic anisotropy, continued from the converged state (12 atoms, 432 k-points, 3,456-point k-mesh for the non-self-consistent bands, spin-polarised): 7.2 min on 8 vCPUs (Intel Xeon).", "Together these used 63 vCPU-minutes."]}}